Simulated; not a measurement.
{"material": "ErPt₂ on AlN(0001)", "family": "contacts to nitride semiconductors", "design": {"semiconductor": "AlN", "face": "(0001)", "contact": "ErPt2"}, "name": "ErPt₂ on AlN(0001)", "semiconductor": "AlN", "semiconductor_face": "(0001)", "contact": "ErPt2", "contact_structure": "relaxed from COD 1524291", "contact_space_group": "Fd-3m", "spin": "none, so any magnetic order is left out", "terminating_element": null, "segregated_element": null, "method": "Periodic cells of alternating semiconductor and contact, each with two interfaces and its own orientation of the contact, which takes the strain. The learned potential PET-MAD chose each cell's endings and arrangement. Our DFT code then relaxed all but the semiconductor's middle in r²SCAN (PAW, 480 eV). A barrier joins r²SCAN's Fermi level to the bulk's HSE06 band edges through the electrostatic potential in that middle, with spin–orbit coupling in the valence edge. It is the named face's, and the interface energy is the mean of that face's and the opposite one's. The interface energy is against the bulk semiconductor and the strained contact, whose strain energy is the learned potential's, at the chemical potentials given, which are in the middle of any range that is left free, and against the pure element for any added atoms. That with no reservoir has each cell at the potentials that favour it least, of those that the two crystals allow. A relaxation has settled once its forces are under 0.12 eV/Å and the next step promises under 0.03 eV, or once they are under 0.35 eV/Å and two steps have gained under 0.03 eV.", "check_against_measurements": {"summary": "This method failed its comparison with measurements on such contacts. Against published electron barriers of 13 contacts on GaN and AlN, it was 1.16 eV off (root mean square), though studies of n-type and p-type layers differ by more than that among themselves. Within one study, the difference between two contacts was 1.00 eV off, which is worse than the 0.42 eV of predicting none. AlGaN₂, BN, most compounds and interface energies are unchecked. That comparison came before the search was made to favour stoichiometric faces, and a rerun of most of its cases was still worse than predicting none. The calculated gaps of GaN and AlN are 3.15 and 5.61 eV, against a measured 3.43 (Liu et al., MRS Proceedings) and 6.02 (Physical Review B 82, 075208, 2010). So these values are this method's, and aren't known to be a real contact's.", "properties": {}}, "known_limit": "Where our DFT code holds a lanthanide's 4f shell in the core, it uses pslibrary's PAW files with an added f projector. That projector was set by agreement with VASP, so a repeat in VASP isn't wholly independent.", "notes": ["with one cell, the barrier is that of the arrangement found, and another search could give a different one", "on this polar face the barrier is rough, as the potential's slope in the semiconductor's middle is followed in a straight line to the face", "the 4f electrons of Er are held in the core, as for a trivalent atom", "every interface is clean and at 0 K; the search lets the outer 3 to 4 Å of each crystal mix, which for a reactive metal can take up most or all of the contact, as that may be only 11 Å thick", "the search is short and can miss the lowest arrangement, and the barriers have no image lowering or band bending", "the k-mesh is shifted to leave out the zone's centre, so states at a band's very edge aren't sampled; a negative barrier means that the Fermi level lies in the band, and its size is rough", "VASP supplied the band edges' small steps from the k-mesh to the true extrema, and the spin–orbit shift", "the learned potential was given Y in place of Er", "in choosing the cells, any more or less N than a stoichiometric face has was priced at whichever end of the semiconductor's range of chemical potentials favours it least", "the search could add or remove outer atoms, so the element that meets the contact needn't be the one that usually ends this face"], "electron_barrier_eV": 2.93, "hole_barrier_eV": 2.68, "hse06_band_gap_eV": 5.61, "interface_energy_J_per_m2": 1.57, "interface_energy_with_no_reservoir_J_per_m2": 1.86, "values_are": "means over the cells", "cells_without_a_result": 0, "barrier_standard_error_eV": 0.27, "barrier_standard_error_is": "from the 0.27 eV by which such a contact's cells usually scatter", "chemical_potentials_against_the_elements_eV": {"Al": -1.63, "N": -1.63, "Er": -1.82, "Pt": -0.91}, "cells": [{"contact_face": "(111)", "contact_strains_percent": [0.1, 0.1], "area_angstrom2": 25.1, "formula": "Al27Er8N27Pt15", "electron_barrier_eV": 2.93, "hole_barrier_eV": 2.68, "interface_energy_J_per_m2": 1.57, "rough_electron_barrier_at_the_opposite_face_eV": 1.52, "k_mesh": [6, 6, 1], "largest_force_eV_per_angstrom": 0.103, "relaxation_settled": true, "thickest_mixed_layer_angstrom": 0.0, "contact_atoms": 23, "contact_atoms_over_3.6_angstrom_from_the_semiconductors": 18, "structure_from_the_learned_potential": {"lattice_angstrom": [[0.0, 5.38, 0.0], [-4.659, -2.69, 0.0], [-0.679, 1.744, 40.125]], "species": ["Pt", "Pt", "Pt", "Er", "Er", "N", "N", "N", "Al", "Al", "Al", "N", "N", "N", "Al", "Al", "Al", "N", "N", "N", "Al", "Al", "Al", "N", "N", "N", "Al", "Al", "Al", "N", "N", "N", "Al", "Al", "Al", "N", "N", "N", "Al", "Al", "Al", "N", "N", "N", "Al", "Al", "Al", "N", "N", "N", "Al", "Al", "Al", "N", "N", "N", "Al", "Al", "Al", "Pt", "Pt", "Pt", "Er", "Pt", "Er", "Pt", "Pt", "Pt", "Er", "Pt", "Er", "Pt", "Pt", "Pt", "Er", "Pt", "Er"], "cartesian_positions_angstrom": [[-4.627, -1.638, -14.234], [-2.49, 2.188, -14.231], [-2.215, -0.568, -14.222], [-4.66, 0.891, -12.575], [-1.552, 0.891, -11.896], [-1.507, 2.654, -10.356], [-0.053, -0.026, -10.354], [-3.102, 0.055, -10.356], [-4.598, -0.889, -9.656], [-3.145, 1.84, -9.656], [-1.577, 4.422, -9.656], [-4.647, -0.9, -7.788], [-1.561, 4.474, -7.789], [-3.109, 1.803, -7.789], [-0.006, -0.002, -7.162], [-1.55, 2.684, -7.162], [-3.104, 0.004, -7.161], [-3.106, 0.001, -5.285], [-0.002, -0.001, -5.285], [-1.552, 2.688, -5.285], [0.0, 1.792, -4.668], [-1.554, 4.482, -4.668], [-3.106, 1.793, -4.668], [0.0, 1.793, -2.781], [-1.553, 4.483, -2.781], [-3.106, 1.793, -2.781], [-3.106, 0.0, -2.193], [0.0, 0.0, -2.193], [-1.553, 2.69, -2.193], [-3.106, 0.0, -0.294], [0.0, 0.0, -0.294], [-1.553, 2.69, -0.294], [0.0, 1.793, 0.294], [-1.553, 4.483, 0.294], [-3.106, 1.793, 0.294], [0.0, 1.793, 2.193], [-1.553, 4.483, 2.193], [-3.106, 1.793, 2.193], [-3.106, 0.0, 2.781], [0.0, 0.0, 2.781], [-1.553, 2.69, 2.781], [-3.105, 0.002, 4.687], [-0.001, 0.0, 4.68], [-1.553, 2.688, 4.691], [0.003, 1.788, 5.267], [-1.55, 4.486, 5.265], [-3.112, 1.795, 5.269], [-1.547, -0.889, 7.172], [-4.652, -0.907, 7.176], [-3.117, 1.799, 7.181], [-1.548, 2.69, 7.721], [-3.102, 0.002, 7.742], [-0.007, 0.0, 7.781], [-1.536, 2.682, 9.612], [-3.093, 0.011, 9.655], [-0.026, -0.003, 9.753], [-3.077, 1.818, 10.27], [-4.639, -0.87, 10.279], [-1.589, 4.428, 10.303], [-2.903, -1.317, 12.574], [-0.63, 2.717, 12.604], [-2.939, 1.384, 12.744], [-0.62, 0.022, 13.846], [-3.804, -0.091, 14.845], [-2.205, 2.697, 15.351], [-4.562, 1.341, 17.001], [-2.221, 0.002, 17.016], [-4.55, -1.357, 17.09], [-2.234, 2.655, 18.665], [-0.697, -0.069, 19.247], [-3.788, -0.038, 19.73], [-1.471, 1.302, 21.438], [-3.792, 2.654, 21.448], [-1.461, 3.987, 21.47], [-3.793, -0.053, 23.003], [-2.244, 2.624, 23.68], [-0.685, -0.054, 24.203]]}, "structure_relaxed_in_r2scan": {"lattice_angstrom": [[0.0, 5.38, 0.0], [-4.659, -2.69, 0.0], [-0.698, 1.717, 39.885]], "species": ["Pt", "Pt", "Pt", "Er", "Er", "N", "N", "N", "Al", "Al", "Al", "N", "N", "N", "Al", "Al", "Al", "N", "N", "N", "Al", "Al", "Al", "N", "N", "N", "Al", "Al", "Al", "N", "N", "N", "Al", "Al", "Al", "N", "N", "N", "Al", "Al", "Al", "N", "N", "N", "Al", "Al", "Al", "N", "N", "N", "Al", "Al", "Al", "N", "N", "N", "Al", "Al", "Al", "Pt", "Pt", "Pt", "Er", "Pt", "Er", "Pt", "Pt", "Pt", "Er", "Pt", "Er", "Pt", "Pt", "Pt", "Er", "Pt", "Er"], "cartesian_positions_angstrom": [[-4.661, -1.604, -14.189], [-2.548, 2.21, -14.114], [-2.244, -0.575, -14.124], [-4.669, 0.891, -12.652], [-1.557, 0.892, -11.879], [-1.511, 2.647, -10.306], [-0.058, -0.016, -10.309], [-3.091, 0.056, -10.308], [-4.598, -0.885, -9.657], [-3.148, 1.84, -9.657], [-1.573, 4.422, -9.656], [-4.647, -0.899, -7.766], [-1.56, 4.473, -7.766], [-3.111, 1.804, -7.766], [-0.006, -0.001, -7.168], [-1.55, 2.684, -7.169], [-3.103, 0.005, -7.169], [-3.105, 0.002, -5.276], [-0.002, -0.001, -5.276], [-1.551, 2.688, -5.276], [0.001, 1.793, -4.675], [-1.554, 4.482, -4.675], [-3.106, 1.794, -4.675], [0.0, 1.793, -2.781], [-1.553, 4.483, -2.781], [-3.106, 1.793, -2.781], [-3.106, 0.0, -2.193], [0.0, 0.0, -2.193], [-1.553, 2.69, -2.193], [-3.106, 0.0, -0.294], [0.0, 0.0, -0.294], [-1.553, 2.69, -0.294], [0.0, 1.793, 0.294], [-1.553, 4.483, 0.294], [-3.106, 1.793, 0.294], [0.0, 1.793, 2.193], [-1.553, 4.483, 2.193], [-3.106, 1.793, 2.193], [-3.106, 0.0, 2.781], [0.0, 0.0, 2.781], [-1.553, 2.69, 2.781], [-3.101, -0.001, 4.68], [0.005, -0.002, 4.672], [-1.548, 2.687, 4.683], [0.009, 1.786, 5.275], [-1.544, 4.485, 5.272], [-3.106, 1.793, 5.276], [-1.537, -0.895, 7.168], [-4.642, -0.911, 7.173], [-3.107, 1.795, 7.176], [-1.537, 2.685, 7.74], [-3.091, -0.001, 7.76], [0.002, -0.005, 7.801], [-1.531, 2.675, 9.617], [-3.082, 0.013, 9.653], [-0.012, -0.008, 9.744], [-3.07, 1.81, 10.286], [-4.622, -0.876, 10.294], [-1.578, 4.428, 10.319], [-2.958, -1.26, 12.566], [-0.725, 2.728, 12.552], [-3.046, 1.456, 12.773], [-0.708, 0.071, 13.851], [-3.956, -0.074, 14.779], [-2.243, 2.75, 15.37], [-4.624, 1.267, 17.01], [-2.178, 0.141, 16.788], [-4.387, -1.423, 17.073], [-2.249, 2.642, 18.622], [-0.848, -0.046, 19.136], [-3.819, -0.055, 19.65], [-1.368, 1.385, 21.373], [-3.826, 2.504, 21.251], [-1.634, 4.074, 21.39], [-3.847, -0.005, 22.878], [-2.391, 2.645, 23.553], [-0.748, -0.019, 24.031]]}}], "notes_on_the_results": {"notes": ["the search could add or remove atoms at the chemical potentials given, as if from a reservoir, and the interface energy includes what that gained; had the two crystals been their only source, with pure elements left over, the same cells would give 1.86 J/m², or less if those elements reacted in turn"]}, "run_times": ["structure search with the learned potential PET-MAD (77 atoms): 452 s on 16 vCPUs (AMD EPYC).", "r²SCAN relaxation in our DFT code (77 atoms): 204 s on 16 vCPUs (AMD EPYC).", "r²SCAN single point in our DFT code (77 atoms): 215 s on 16 vCPUs (AMD EPYC)."]}